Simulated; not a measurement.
{"formula": "Mg2Au5", "space_group": "C2/c", "property": "relaxed structure and formation energy", "method": {"name": "r²SCAN", "program": "dft", "known_error": "On alloys and other crystals with few anions or none in our tests, it missed measured formation enthalpies by 0.05 eV per atom and volumes by 1.5% on average. Its competing phases and elements may have used any of our builds. Put on one zero, their energies agreed within 0.13 meV per atom in nine of ten, but about one magnetic run in fifty ended in another state."}, "notes": ["A learned potential took the relaxation's first steps, and DFT finished it. No distortion of lower symmetry was looked for, except any that an order of spins or orbitals brings, so the crystal may be unstable against one.", "The values with spin–orbit coupling rest on a further run, with no atom moved. All the others leave it out.", "The hull is built from a list of measured and predicted phases of these elements, in the same method. Most of those were relaxed by a learned potential and then loosely by DFT, which in a few left the potential's cell as it was.", "In our tests the cohesive energies of 22 transition metals missed by 0.4 eV per atom on average, and a compound carries its elements' errors in proportion.", "The states at the Fermi level are averaged over about 0.1 eV.", "A label such as Au1 counts that element's sites, in the structure's order.", "The formation energy is relative to hcp Mg and fcc Au.", "Our list of phases has no other structure of this formula, so none was compared."], "structure": {"cell": {"a": 13.149, "b": 4.953, "c": 7.508, "beta": 93.09}, "sites": [["Mg", "8f", 0.0803, 0.1897, 0.1016], ["Au", "4e", 0, 0.6889, 0.25], ["Au", "8f", 0.1323, 0.3082, 0.4572], ["Au", "8f", 0.2134, 0.1816, 0.8174]], "relaxed_in": "r²SCAN", "before_relaxation": {"source": "a calculated one from the Alexandria database", "space_group": "C2/c", "cell": {"a": 13.287, "b": 4.965, "c": 7.632, "beta": 93.75}, "sites": [["Mg", "8f", 0.0805, 0.1922, 0.1032], ["Au", "4e", 0, 0.6903, 0.25], ["Au", "8f", 0.1326, 0.307, 0.4595], ["Au", "8f", 0.2132, 0.1836, 0.8193]]}}, "values": {"formation_energy_eV_per_atom": -0.404, "energy_above_hull_meV_per_atom": 34, "cohesive_energy_eV_per_atom": 3.34, "band_gap_eV": 0.0, "states_at_fermi_level_per_eV_per_atom": 0.26, "unenhanced_sommerfeld_coefficient_mJ_per_K2_per_mol_of_atoms": 0.61, "density_g_per_cm3": 14.06, "volume_Å3_per_atom": 17.44, "magnetic_order": "none", "formation_energy_with_spin_orbit_eV_per_atom": -0.409, "band_gap_with_spin_orbit_eV": 0.0, "states_at_fermi_level_with_spin_orbit_per_eV_per_atom": 0.27, "dimensions_of_bonding": 3, "is_polar": false, "nearest_neighbours_Å": {"Mg–Au": 2.78}, "neighbours": {"Mg": "10 Au at 2.78 to 2.96 Å and 2 Mg at 3.15 and 3.16 Å [anticuboctahedron]", "Au1": "6 Mg (2 at 2.85, 2 at 2.93 and 2 at 2.94 Å) and 6 Au (2 at 2.88, 2 at 2.90 and 2 at 2.95 Å) [anticuboctahedron]", "Au2": "4 Mg at 2.78 to 2.87 Å and 8 Au at 2.87 to 3.18 Å [anticuboctahedron]", "Au3": "3 Mg (1 at 2.82, 1 at 2.83 and 1 at 2.96 Å) and 9 Au at 2.86 to 3.17 Å [anticuboctahedron]"}, "lowest_mixture_of_other_formulas": [{"formula": "MgAu3", "space_group": "Cmcm", "share_of_atoms": 0.762, "formation_energy_eV_per_atom": -0.408, "structure_is_from": "the Materials Project"}, {"formula": "Mg2Au3", "space_group": "I4/mmm", "share_of_atoms": 0.238, "formation_energy_eV_per_atom": -0.533, "structure_is_from": "Alexandria"}], "energy_above_that_mixture_meV_per_atom": 34}, "notes_on_the_results": {"notes": ["The relaxed crystal is itself among the listed phases, one from Alexandria.", "No lower state came from starting with parallel spins."]}, "run_times": {"relaxation_and_ground_state": ["The learned potential PET-MAD, first guess at the structure, which DFT may not use (14 atoms): 21 s on 4 vCPUs (Intel Xeon).", "r²SCAN single point, 3 runs (14 atoms): from 13 s (45 k-points, spin-polarised) to 2.4 min (162 k-points, spin-polarised, light settings) on 4 vCPUs, summing to 3.1 min.", "r²SCAN single point, 2 runs (14 atoms): 8 s (162 k-points, spin-polarised, light settings) and 11 s (384 k-points) on 16 vCPUs (AMD EPYC).", "r²SCAN relaxation (14 atoms, 162 k-points, 6 steps): 3 s on one H100 GPU.", "r²SCAN relaxation (14 atoms, 384 k-points, 5 steps): 2.3 min on 4 vCPUs (Intel Xeon Platinum 8259CL).", "r²SCAN single point with band energies (14 atoms, 192 k-points, bands at 276 k-points): 51 s on 4 vCPUs (AMD EPYC 9R45).", "r²SCAN single point with density of states (14 atoms, 80 k-points, 640-point k-mesh for the density of states): 28 s on 4 vCPUs (Intel Xeon 6975P-C).", "r²SCAN+SOC single point with density of states (14 atoms, 80 k-points, 640-point k-mesh for the density of states): 55 s on 16 vCPUs (Intel Xeon).", "Together these used 48 vCPU-minutes and 3 s of an H100."]}}